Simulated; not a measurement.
{"property": "core-level binding energies and their shifts (XPS)", "surface": "β-Si₃N₄(0001) with 6.0 NH₂ and 6.0 NH per nm²", "species": "What this step leaves on the surface.", "step": "Next cycle's ligand exchange, on β-Si₃N₄(0001) with 6.0 NH₂ and 6.0 NH per nm²: first HfCl₄ binds at N–H and loses Cl as HCl; then NH₃ replaces the grafted group's Cl with NH₂, releasing HCl (three times); and in this step BCl₃ binds at the grafted group's N–H and loses Cl as HCl", "equation": "Hf–N–H* + BCl₃ → Hf–N–BCl₂* + HCl", "notation": "A star marks what is bound to the surface. The atoms before a grafted atom count the surface's hydrogens that its ligands have taken, and it may be bonded to more.", "molecules": ["HfCl₄, hafnium tetrachloride", "NH₃, ammonia", "BCl₃, boron trichloride", "HCl, hydrogen chloride"], "structure_from": "r²SCAN+rVV10 in our DFT code relaxed it, after a search with a learned potential. Nothing here shows that the step occurs, and the product may have lower forms.", "series": ["Core levels after a step on β-Si₃N₄(0001) with 6.0 NH₂ and 6.0 NH per nm²: first HfCl₄ binds at N–H and loses Cl as HCl; then NH₃ replaces the grafted group's Cl with NH₂, releasing HCl (three times); and in this step MCl₃ binds at the grafted group's N–H and loses Cl as HCl, changing the central atom M", "Core levels after a step on β-Si₃N₄(0001) with 6.0 NH₂ and 6.0 NH per nm², at a grafted M–NH₂: BCl₃ binds at N–H and loses Cl as HCl, changing the hydroxide or amide that is grafted beneath"], "slab": "The slab was cut from the bulk crystal, with five atomic planes. Its lowest layers are held at the bulk's places, and their cut bonds are capped with H. Its top was annealed with the learned potential PET-MAD-S 1.6, and r²SCAN+rVV10 then chose among several forms. Here its cell has 45 Si, 72 N, 49 H, Hf, B and 2 Cl in all, on 1.50 nm², which makes 0.67 of the added species per nm². The crystal's own narrow channels run straight through the slab, to its held back.", "definition": "A binding energy is the energy that takes one electron out of that atom's core shell, with the other electrons relaxed and the nuclei held, as in the main line of an X-ray photoelectron spectrum (XPS). It counts from the clean face's vacuum level, with the substrate's own lines held where they are on the clean face, as spectra are aligned in practice. A measured spectrum counts from the sample's Fermi level, and so lies several eV lower, so it's the distances between the lines here, the substrate's included, that compare with one. A shift is this line less the other, so that a positive one is a higher binding energy. Its initial-state part is the change in the depth of the shell's Kohn–Sham level without a hole, and its final-state part is the rest, which is negative where the hole is better screened. Satellites, multiplets and vibrations are left out.", "method": "Plane-wave PAW DFT in VASP 6.6.1, in r²SCAN, HSE06 and PBEsol, all on that one structure, with a cutoff of 450 eV, real-space projectors, Gaussian smearing of 0.05 eV, the Γ point, and the Coulomb kernel cut off across the vacuum. The PAW files are Si_GW, N_GW, H, Hf_sv_GW, B and Cl_GW. Each energy is the difference of two self-consistent total energies, with and without the hole (ΔSCF). The hole is spherical and has no spin, and the rest of the core is frozen. The runs have no spin. The electron leaves the slab. Our own classical correction turns the thin slab, with a hole in every cell, into a thick solid with one hole. It treats the hole as a charge in a layered dielectric (after Komsa and Pasquarello, Phys. Rev. Lett. 110, 095505, 2013), whose permittivity is the slab's own answer to a field in r²SCAN. With a hole the bands' fillings are held, with few or no empty bands, so VASP's warnings of too few bands and of their order are expected. The energy is minimised until a step gains under 3 meV, or for at most 16 steps (twice, if those still gain over 30), in PBEsol from the ground state's orbitals, and then in each other functional from the last one's. That aims at the state which grows out of the ground state, though where the hole pulls an empty level down, electrons can drift into it. Charges are Bader's, from critic2, and count the hole's own. They're only a rough guide to a shift, since a hole makes its atom's basin swell, and the border between two atoms of one element moves easily. So a species' gain of Bader electrons overstates what the hole draws from the slab, most of all where its atom is bonded to the surface. A bond here is a distance within about 0.4 Å of the sum of two covalent radii.", "scale": "The calculation gives only differences, so each functional is made to match one measured line of each element, which no shift depends on: Hf 4f7/2 at 14.2 eV from the Fermi level in hafnium (as given by the X-Ray Data Booklet), with HSE06 made to match r²SCAN on HfCl4 gas instead; B 1s at 199.98 eV in BCl3 gas (as given by Beach, 1985); Cl 2p3/2 at 207.39 eV in HCl gas (as given by Beach, 1985); N 1s at 405.52 eV in NH3 gas (as given by Jana and Herbert, 2023); Si 2p3/2 at 107.1 eV in SiH4 gas (our estimate from the 107.3 eV that Ozaki et al., 2016 give for Si 2p, which we take for the doublet's centre). ", "known_errors": "Our lab check was on OH, water and small molecules on oxides, half of them on TiO₂. r²SCAN missed 14 measured shifts between two lines of one element in one sample by 0.30 eV on average, or 11% of their mean size (HSE06 by 0.31 eV and PBEsol by 0.29 eV), and by 1.1 at most, and had the right sign in 14 of the 14 of 0.2 eV or more. It missed 4 distances between lines of unlike elements by 0.34 eV on average, or 0.16% (HSE06 by 0.26 eV and PBEsol by 0.53 eV), and by 0.5 at most. That met our own marks. It had no case like this one, with such a species on this sort of substrate, so these values' errors may be larger. A transition metal's own line in a compound is less sure: r²SCAN missed 6 measured shifts of Ti, Cr, Fe and Co between gases by 0.45 eV on average, or 18% (HSE06 by 0.30 eV). The scale of Hf is set in a metallic crystal, and carries over to other materials less well. On such scales r²SCAN's binding energies of gases were off from measurements by -0.1 to +0.1 eV for Sn, -1.2 to -0.3 eV for Ti, -1.1 to -0.3 eV for Cr, +0.3 to +0.4 eV for Fe and +0.2 to +0.9 eV for Co (at most 0.3%), and no other element was tested. A distance between such a line and another element's has that error too, and shifts between like compounds should be surer. On the molecules by which we chose the PAW files, r²SCAN's shifts differed on average from those of all-electron PySCF, whose whole core relaxes, by 0.04 eV for Hf (2%; 3 molecules; 0.25 eV in the final-state part alone), 0.10 eV for B (3%; 5 molecules; 0.12 eV in the final-state part alone), 0.09 eV for Cl (3%; 7 molecules; 0.03 eV in the final-state part alone), 0.04 eV for N (1%; 8 molecules; 0.02 eV in the final-state part alone) and 0.18 eV for Si (7%; 6 molecules; 0.11 eV in the final-state part alone). In tests on a few insulators and semiconductors, a line moved by 0.03 eV on average and 0.16 at most with the holes twice as far apart, at the same coverage (21 holes, in PBEsol); by 0.03 eV on average and 0.10 at most with a thicker slab (9 holes, in PBEsol); by 0.01 eV on average and 0.08 at most with a finer k-mesh (15 holes, in PBEsol); by 0.03 eV on average and 0.13 at most with a cutoff of 600 eV and exact projectors (9 holes, in r²SCAN). Between our thin slabs of one compound, the distance of the substrate's own lines from each other varies by up to about 0.4 eV (0.7 in SrTiO₃). No shift of a surface species from a free molecule was checked against measurements, and such a one also has the error of the face's vacuum level. The lines are for this coverage, and include the field of the species in the other cells. In three PBEsol tests outside metals, a quarter of the coverage moved a line by 0.14 to 0.37 eV, or 14 to 27% of the species' change to the vacuum level. A line also depends on its structure: bonds 0.02 Å shorter moved one molecule's Hf 4f by 0.22 eV.", "substrate": {"about": "Its own lines are of a hole on one atom near the clean slab's middle, which is only 4 Å under its outermost atoms, moved by their initial-state shifts to the mean of that element's atoms there.", "binding_energy_eV": {"Si 2p3/2": {"r²SCAN": 104.67, "HSE06": 104.68, "PBEsol": 104.55}, "N 1s": {"r²SCAN": 400.42, "HSE06": 400.44, "PBEsol": 400.55}}, "standard_deviation_of_those_atoms'_levels_in_r²SCAN_eV": {"Si": 0.05, "N": 0.1}, "electronic_permittivity_in_the_slab's_middle_in_r²SCAN": 4.1, "change_of_the_vacuum_level_from_the_clean_face's_in_r²SCAN_eV": 1.18}, "lines": [{"line": "Hf 4f7/2", "atom": "Hf1", "which_is": "Hf in BCl2H6HfN3, bonded to 3 N, and to 4 N of the surface", "atoms_like_it_with_itself": 1, "bond_lengths_ang": {"N": [2.13, 2.28, 2.38], "surface N": [2.12, 2.15, 2.45, 2.53]}, "height_over_the_clean_face's_outermost_heavy_atom_ang": 0.6, "binding_energy_eV": {"r²SCAN": 19.72, "HSE06": 19.69, "PBEsol": 19.34}, "shifts": [{"from": "free HfCl4's Hf bonded to 4 Cl", "eV": {"r²SCAN": -4.55, "HSE06": -4.58, "PBEsol": -4.55}, "initial-state_part_in_r²SCAN_eV": -3.26, "final-state_part_in_r²SCAN_eV": -1.29}], "in_r²SCAN": {"bader_charge_without_and_with_the_hole_e": [2.51, 2.54], "species'_gain_of_bader_electrons_with_the_hole": 0.6, "correction_for_the_hole's_images_already_included_eV": 2.21}}, {"line": "B 1s", "atom": "B2", "which_is": "B in BCl2H6HfN3, bonded to 2 N and 2 Cl", "atoms_like_it_with_itself": 1, "bond_lengths_ang": {"N": [1.54, 1.55], "Cl": [1.87, 1.89]}, "height_over_the_clean_face's_outermost_heavy_atom_ang": 2.7, "binding_energy_eV": {"r²SCAN": 195.91, "HSE06": 195.81, "PBEsol": 195.97}, "shifts": [{"from": "free BCl3's B bonded to 3 Cl", "eV": {"r²SCAN": -4.07, "HSE06": -4.17, "PBEsol": -4.01}, "initial-state_part_in_r²SCAN_eV": -2.95, "final-state_part_in_r²SCAN_eV": -1.12}], "in_r²SCAN": {"bader_charge_without_and_with_the_hole_e": [2.15, 0.92], "species'_gain_of_bader_electrons_with_the_hole": 0.17, "correction_for_the_hole's_images_already_included_eV": 2.51}}, {"line": "Cl 2p3/2", "atom": "Cl3", "which_is": "Cl in BCl2H6HfN3, bonded to B", "atoms_like_it_with_itself": 2, "bond_lengths_ang": {"B": [1.87]}, "height_over_the_clean_face's_outermost_heavy_atom_ang": 4.4, "binding_energy_eV": {"r²SCAN": 202.94, "HSE06": 202.95, "PBEsol": 202.98}, "shifts": [{"from": "free BCl3's Cl bonded to B", "eV": {"r²SCAN": -3.93, "HSE06": -3.95, "PBEsol": -3.88}, "initial-state_part_in_r²SCAN_eV": -2.85, "final-state_part_in_r²SCAN_eV": -1.08}], "in_r²SCAN": {"bader_charge_without_and_with_the_hole_e": [-0.75, 0.04], "species'_gain_of_bader_electrons_with_the_hole": 0.15, "range_of_the_like_atoms'_initial-state_shifts_from_this_one_eV": [0.0, 0.25], "correction_for_the_hole's_images_already_included_eV": 2.64}}, {"line": "N 1s", "atom": "N4", "which_is": "N in BCl2H6HfN3, bonded to 2 H, B and Hf", "atoms_like_it_with_itself": 2, "bond_lengths_ang": {"H": [1.01, 1.01], "B": [1.54], "Hf": [2.38]}, "height_over_the_clean_face's_outermost_heavy_atom_ang": 2.6, "binding_energy_eV": {"r²SCAN": 402.7, "HSE06": 402.74, "PBEsol": 402.72}, "shifts": [{"from": "the substrate's own line", "eV": {"r²SCAN": 2.28, "HSE06": 2.3, "PBEsol": 2.17}, "initial-state_part_in_r²SCAN_eV": 1.19, "final-state_part_in_r²SCAN_eV": 1.09}, {"from": "free NH3's N bonded to 3 H", "eV": {"r²SCAN": -2.82, "HSE06": -2.78, "PBEsol": -2.8}, "initial-state_part_in_r²SCAN_eV": -0.52, "final-state_part_in_r²SCAN_eV": -2.3}], "in_r²SCAN": {"bader_charge_without_and_with_the_hole_e": [-1.54, -1.4], "species'_gain_of_bader_electrons_with_the_hole": 0.19, "range_of_the_like_atoms'_initial-state_shifts_from_this_one_eV": [0.0, 0.14], "correction_for_the_hole's_images_already_included_eV": 2.46}}, {"line": "N 1s", "atom": "N5", "which_is": "N in BCl2H6HfN3, bonded to 2 H and Hf", "atoms_like_it_with_itself": 1, "bond_lengths_ang": {"H": [1.01, 1.01], "Hf": [2.13]}, "height_over_the_clean_face's_outermost_heavy_atom_ang": 2.1, "binding_energy_eV": {"r²SCAN": 400.9, "HSE06": 400.93, "PBEsol": 400.99}, "shifts": [{"from": "the substrate's own line", "eV": {"r²SCAN": 0.48, "HSE06": 0.49, "PBEsol": 0.43}, "initial-state_part_in_r²SCAN_eV": -0.19, "final-state_part_in_r²SCAN_eV": 0.67}, {"from": "free NH3's N bonded to 3 H", "eV": {"r²SCAN": -4.62, "HSE06": -4.59, "PBEsol": -4.53}, "initial-state_part_in_r²SCAN_eV": -1.9, "final-state_part_in_r²SCAN_eV": -2.72}], "in_r²SCAN": {"bader_charge_without_and_with_the_hole_e": [-1.41, -1.28], "species'_gain_of_bader_electrons_with_the_hole": 0.24, "correction_for_the_hole's_images_already_included_eV": 2.37}}, {"line": "N 1s", "atom": "N6", "which_is": "surface N bonded to 2 H and Si, and to Hf of the species", "atoms_like_it_with_itself": 2, "bond_lengths_ang": {"H": [1.02, 1.02], "Si": [1.76], "species Hf": [2.53]}, "hydrogen_bonds": ["donated to N, 2.03 Å from the H"], "height_over_the_clean_face's_outermost_heavy_atom_ang": 0.0, "binding_energy_eV": {"r²SCAN": 402.19, "HSE06": 402.21, "PBEsol": 402.17}, "shifts": [{"from": "the substrate's own line", "eV": {"r²SCAN": 1.77, "HSE06": 1.78, "PBEsol": 1.62}, "initial-state_part_in_r²SCAN_eV": 1.18, "final-state_part_in_r²SCAN_eV": 0.59}], "in_r²SCAN": {"bader_charge_without_and_with_the_hole_e": [-1.67, -1.47], "range_of_the_like_atoms'_initial-state_shifts_from_this_one_eV": [0.0, 0.21], "correction_for_the_hole's_images_already_included_eV": 2.14}}, {"line": "N 1s", "atom": "N7", "which_is": "surface N bonded to H and Si, and to Hf of the species", "atoms_like_it_with_itself": 1, "bond_lengths_ang": {"H": [1.02], "Si": [1.72], "species Hf": [2.15]}, "hydrogen_bonds": ["accepted from N, 2.26 Å from the H"], "height_over_the_clean_face's_outermost_heavy_atom_ang": 0.0, "binding_energy_eV": {"r²SCAN": 400.18, "HSE06": 400.18, "PBEsol": 400.32}, "shifts": [{"from": "the substrate's own line", "eV": {"r²SCAN": -0.24, "HSE06": -0.25, "PBEsol": -0.23}, "initial-state_part_in_r²SCAN_eV": -0.29, "final-state_part_in_r²SCAN_eV": 0.05}], "in_r²SCAN": {"bader_charge_without_and_with_the_hole_e": [-1.76, -1.47], "correction_for_the_hole's_images_already_included_eV": 2.17}}, {"line": "N 1s", "atom": "N8", "which_is": "surface N bonded to 2 Si, and to Hf of the species", "atoms_like_it_with_itself": 1, "bond_lengths_ang": {"Si": [1.68, 1.68], "species Hf": [2.12]}, "height_over_the_clean_face's_outermost_heavy_atom_ang": -1.5, "binding_energy_eV": {"r²SCAN": 399.53, "HSE06": 399.58, "PBEsol": 399.73}, "shifts": [{"from": "the substrate's own line", "eV": {"r²SCAN": -0.89, "HSE06": -0.86, "PBEsol": -0.82}, "initial-state_part_in_r²SCAN_eV": -0.81, "final-state_part_in_r²SCAN_eV": -0.08}], "in_r²SCAN": {"bader_charge_without_and_with_the_hole_e": [-2.15, -1.63], "correction_for_the_hole's_images_already_included_eV": 2.05}}], "agreement_of_the_functionals": {"shifts_whose_sign_they_agree_on": 10, "shifts_whose_sign_they_disagree_on": 0, "their_mean_span": "0.08 eV, or 3% of the shifts' mean size"}, "clean_face's_top_atoms'_binding_energies_in_r²SCAN_eV": ["N bonded to 2 H and Si, 0.0 Å deep: 402.16", "N bonded to H and 2 Si, 1.5 Å deep: 400.95", "N bonded to 3 Si, 1.2 Å deep: 400.59", "N bonded to 3 Si, 2.9 Å deep: 400.64"], "structure": {"about": "In Å, with z along the outward normal. The atoms with lines are numbered, and the rest of the species and the slab's nearest atoms follow.", "cell_ang": [[13.158, 0.0, 0.0], [-6.579, 11.395, 0.0], [0.0, 0.0, 23.0]], "atoms": ["Hf1 0.00 0.00 0.00", "B2 -1.89 0.31 2.16", "Cl3 -1.65 1.17 3.80", "N4 -0.91 -0.87 2.02", "N5 1.31 0.64 1.56", "N6 0.62 2.38 -0.61", "N7 -1.57 -1.34 -0.59", "N8 0.38 -0.12 -2.08", "H -2.41 1.59 0.47", "N -1.59 1.29 1.00", "H -1.16 2.13 1.37", "H -0.24 -0.91 2.78", "H -1.37 -1.77 1.99", "H 1.15 0.70 2.55", "H 2.27 0.93 1.40", "Cl -3.67 -0.31 1.98", "H -2.26 -1.53 0.14", "H 1.11 2.49 0.28", "H -0.14 3.05 -0.67", "Si -0.62 -0.14 -3.43", "Si 2.04 -0.36 -2.07", "Si -2.08 -2.27 -1.94", "Si 1.68 2.53 -2.01", "N -4.00 2.60 -0.55", "H -4.39 1.67 -0.45", "H -3.12 0.11 -1.38", "H -4.17 3.13 0.29", "H 2.79 -1.04 0.18", "H -2.00 3.03 -1.43", "N 2.07 -1.20 -0.51", "H 4.41 2.06 0.30", "H -5.33 -1.53 0.25", "N 2.76 1.19 -1.83", "N -1.67 1.24 -3.37", "N 2.54 -1.20 -3.48", "N -1.62 -1.55 -3.45", "N -3.81 -2.55 -1.82", "N 0.33 -0.17 -4.91", "N 0.74 2.63 -3.45", "N -1.50 3.66 -2.05"]}, "run_times": ["the ground state of a slab in VASP, in PBEsol and then r²SCAN and then HSE06, with its answer to a field (170 atoms): 2,417 s on 16 vCPUs (Intel Xeon).", "a core hole of a slab in VASP, in PBEsol and then r²SCAN and then HSE06, 8 runs (170 atoms): 741 to 1,724 s each on 16 vCPUs (AMD EPYC, Intel Xeon)."]}